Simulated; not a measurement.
{"formula": "CaLa2Sn9", "space_group": "P4/mmm", "property": "Mössbauer parameters", "of": {"nucleus": "119Sn"}, "method": {"name": "r²SCAN", "program": "dft", "known_error": "In our tests its isomer shifts missed 27 measured ones by 0.12 mm/s on average, and its splittings were typically a quarter off, and too large for tin(II)."}, "notes": ["The parameters are for atoms at rest. Velocities are for the γ ray of 23.87 keV. The splitting has the sign of eQVzz, for the excited level's tabulated quadrupole moment Q of −132 mb (Stone, IAEA, INDC(NDS)-0833, 2021). A site's number counts its element's sites in the structure's order.", "The isomer shift is against CaSnO₃ or SnO₂, from the density at the nucleus by a straight line that is fitted to the measured shifts of 27 sites. How well it ranks similar crystals hasn't been tested.", "Spin–orbit coupling is left out, which can move the gradients at and beside Sn. In our tests it moved some heavy elements' by next to nothing, and Bi's in Bi₂Se₃ by over half.", "The remaining notes are on the crystal's structure and ground state.", "r²SCAN puts grey tin, the reference for Sn, about 0.1 eV per atom too far below white tin, the metal (against the real difference in Mehl et al., arXiv:2010.07168). So a metal's formation energy can be about 0.1 eV too high for each Sn atom, as our fit to measured intermetallics also finds, with a wide scatter. That changes its energy above the hull only where elemental Sn is a competing phase."], "structure": {"cell": {"a": 4.782, "c": 14.321}, "sites": [["Ca", "1a", 0, 0, 0], ["La", "2g", 0, 0, 0.3336], ["Sn", "1c", 0.5, 0.5, 0], ["Sn", "2e", 0, 0.5, 0.5], ["Sn", "2h", 0.5, 0.5, 0.3301], ["Sn", "4i", 0, 0.5, 0.1622]], "relaxed_in": "r²SCAN", "starting_structure": "a calculated one from the Alexandria database"}, "values": {"sites": {"Sn1": {"isomer_shift_mm_per_s": 2.57, "quadrupole_splitting_mm_per_s": -0.88, "Vzz_1e21_V_per_m2": 10.6, "asymmetry": 0, "Vzz_axis": "along c"}, "Sn2": {"isomer_shift_mm_per_s": 2.47, "quadrupole_splitting_mm_per_s": -1.47, "Vzz_1e21_V_per_m2": 17.7, "asymmetry": 0.03, "Vzz_axis": "at right angles to c"}, "Sn3": {"isomer_shift_mm_per_s": 2.48, "quadrupole_splitting_mm_per_s": -1.52, "Vzz_1e21_V_per_m2": 18.3, "asymmetry": 0, "Vzz_axis": "along c"}, "Sn4": {"isomer_shift_mm_per_s": 2.54, "quadrupole_splitting_mm_per_s": -1.27, "Vzz_1e21_V_per_m2": 15.4, "asymmetry": 0.01, "Vzz_axis": "at right angles to c"}}, "mean_isomer_shift_mm_per_s": 2.51}, "ground_state": {"method": "r²SCAN", "program": "dft", "energy_above_hull_meV_per_atom": 19, "magnetic_order": "none"}, "notes_on_the_results": {"notes": ["By Löwdin's projections, Sn2's valence shell holds 1.52 s and 2.50 p electrons, of which the p orbital along the axis of Vzz holds 0.71 electrons, and the two across it 0.89 each on average; Sn3's valence shell holds 1.52 s and 2.49 p electrons, of which the p orbital along the axis of Vzz holds 0.70 electrons, and the two across it 0.89 each on average; Sn4's valence shell holds 1.56 s and 2.52 p electrons, of which the p orbital along the axis of Vzz holds 0.71 electrons, and the two across it 0.91 each on average. These counts move charge from anions to cations, so they compare only between sites with like neighbours, and to about 0.03 electron. In our tests an imbalance of under 0.2 electron followed the gradient poorly. In a few test crystals an s electron was worth about +3.6 mm/s of shift, and a p electron −0.4."]}, "run_times": {"this_property": ["r²SCAN single point with electric field gradients (12 atoms, 588 k-points): 13 s on 16 vCPUs (AMD EPYC).", "r²SCAN single point with electric field gradients (12 atoms, 288 k-points): 26 s on 4 vCPUs (AMD EPYC).", "r²SCAN single point (12 atoms, 300 k-points): 31 s on 4 vCPUs (AMD EPYC).", "Together these used 7.3 vCPU-minutes."]}}